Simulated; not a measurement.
{"step": "SiOC(CH3)(CHC(CH3)(O))* → acac* + Si*", "abbreviations": {"acac": "acetylacetonate, C5H7O2"}, "face": "Rh(100)", "about": "Part of a network of reactions for the thermal atomic layer deposition of Rh on itself. The slab was cut from the crystal at rev-vdW-DF2's lattice (a = 3.811 Å), and is 7.6 Å thick, with its lowest 60% of atoms held. In rev-vdW-DF2 its surface energy is 14% above that of the lowest face that was tried, (111). In rev-vdW-DF2's tests of this slab with Cl, CO and an adatom, a finer k-mesh than the energies' moved an energy of adsorption by up to 0.01 eV (0.6%), a wider cell (where the site was the same) by 0.007 eV (0.4%), and more held layers by 0.02 eV (1.1%), where the percentages are of those energies' mean size.", "method": "Plane-wave PAW DFT in our DFT code. rev-vdW-DF2 made the structures and vibrations, from starts that learned potentials proposed, and r²SCAN+rVV10, optB88-vdW and RPBE are single points on those structures. optB88-vdW is close kin to rev-vdW-DF2, so their agreement shows little, and RPBE has no dispersion, so it binds large fragments too weakly. A star marks what is adsorbed. Each fragment is alone in its cell on a clean face, where a film that grows is crowded and rough. Energies are electronic, with no zero-point energy unless they say so. The slab is Rh80, with its lowest 48 atoms held, in a cell of 1.16 nm² by 25 Å, with a dipole correction. Its k-mesh is 2×2 shifted for structures and 3×3 for energies, which are extrapolated from a Gaussian smearing of 0.2 eV. Each energy had a search for lower electronic states. rev-vdW-DF2's also tested for a magnet, and the other methods have spin only where it found one. Wavenumbers are with the slab held still, so by the reduced mass the stretch of a bond to one of its atoms is too low, by up to about half where that atom is much the lighter. Reactants and products are each at their lowest found, and apart, from runs that aren't among those timed here. Atoms count as bonded within 1.22 times the sum of their covalent radii plus 0.1 Å, and hollows of different stacking aren't told apart.", "search": "The learned potential PET-MAD began 18 scans and 40 guesses with the bonds half made, and refined the lowest, which it also tried at 24 other places. Another learned potential climbed from 32 copies of the lowest tops. DFT tried 4 of the lowest paths, and a lower one may exist. Moves between sites and conformers are taken to be faster than the step. One calculator jumped between all these structures, which is the likely cause of any warning on its trajectory's energy.", "known_errors": ["Against 15 barriers of small molecules on Ru, Rh, Ir and NiAl, derived from measurements (three are those of functionals that match molecular beams, one of them RPBE), the mean absolute error was 0.41 eV (46% of the mean size) in rev-vdW-DF2, 0.50 (55%) in r²SCAN+rVV10, 0.35 (39%) in optB88-vdW and 0.16 (18%) in RPBE. On average rev-vdW-DF2 put the 7 from the gas 0.56 eV (77%) too low, the 5 splittings on the surface 0.29 eV (31%) too low and the 3 recombinations 0.28 eV (22%) too high. In rev-vdW-DF2, 29 differences between them of over 0.2 eV (0.87 on average) were 58% off, and 86% had the right sign. So rev-vdW-DF2 missed our pass mark (0.2 eV and 25%, with differences under 50% off and 85% right in sign). RPBE met it. Trends between faces are barely tested. No measured case had a halogen, a precursor or a large ligand, or was on Mo or a silicide.", "A random 162 steps were searched again on PET-MAD alone, about three times as hard and from another seed. In rev-vdW-DF2 its top was over 0.1 eV lower (about 14% of a typical barrier) in 24, and that much higher in 11. Only 10 of the lower ones were converged saddles that lead to the products, and those were at most 0.5 eV lower.", "As a test of the program alone, VASP made r²SCAN+rVV10 single points on the same structures for 1099 steps of smaller fragments without spin. Its barriers differed from our DFT code's by a mean 0.004 eV (0.6% of their mean size), and by at most 0.03."], "outcome": "The top is a saddle that was converged on DFT's forces, with a negative curvature along its mode. DFT relaxations from its two sides gave the structures before and after it. Those could stop at 0.05 eV/Å, so either may be a shelf and no true minimum.", "top_above_the_reactants_eV": {"rev-vdW-DF2": 0.5, "r²SCAN+rVV10": 0.57, "optB88-vdW": 0.53, "RPBE": 0.65, "range": "0.15 eV, 27% of their mean size (0.07 eV without RPBE)"}, "reaction_energy_eV": {"rev-vdW-DF2": -0.18, "r²SCAN+rVV10": -0.23, "optB88-vdW": -0.12, "RPBE": 0.03, "range": "0.26 eV, 186% of their mean size (0.11 eV without RPBE)", "signs": "too near zero to tell"}, "rates": {"about": "By transition-state theory, at kT/h over the highest in free energy of the top and the two sides, with no tunnelling, diffusion or count of equivalent paths. Where two fragments meet, a constant is per site, and is to be multiplied by both coverages. The adsorbate's atoms vibrate harmonically on a rigid slab, with imaginary modes and those under 50 cm⁻¹ raised to that, which understates the entropy of what is loosely bound.", "°C": [200, 300, 400], "forward": {"rev-vdW-DF2_zero_point_change_to_the_top_eV": -0.02, "rev-vdW-DF2_prefactor_over_the_top_at_300_°C_per_s": "5.6e+12", "log10_rate_constant_per_s": {"rev-vdW-DF2": [7.6, 8.5, 9.2], "r²SCAN+rVV10": [6.9, 7.9, 8.7], "optB88-vdW": [7.3, 8.3, 9.0], "RPBE": [6.0, 7.2, 8.1], "range": [1.6, 1.3, 1.1], "range_without_RPBE": [0.7, 0.6, 0.5]}}, "backward": {"rev-vdW-DF2_zero_point_change_to_the_top_eV": 0.0, "rev-vdW-DF2_prefactor_over_the_top_at_300_°C_per_s": "5.0e+12", "log10_rate_constant_per_s": {"rev-vdW-DF2": [5.4, 6.7, 7.6], "r²SCAN+rVV10": [4.2, 5.7, 6.7], "optB88-vdW": [5.8, 7.0, 7.9], "RPBE": [6.1, 7.3, 8.1], "range": [1.9, 1.6, 1.4], "range_without_RPBE": [1.6, 1.3, 1.2]}}}, "in_rev-vdW-DF2": {"apart": {"SiOC(CH3)(CHC(CH3)(O))*": "C to 1 Rh; O to 2 Rh; Si to 4 Rh", "acac*": "C to 1 Rh (×2); O to 1 Rh (×2); C to 2 Rh", "Si*": "Si to 4 Rh"}, "along_the_path": {"before": {"eV_against_the_top_on_the_structures_mesh": -0.45, "parting_O14–Si15_Å": 1.75, "bonded": "C to 1 Rh (×2); O to 2 Rh; Si to 4 Rh"}, "top": {"eV_against_the_top_on_the_structures_mesh": 0.0, "parting_O14–Si15_Å": 2.58, "bonded": "C to 1 Rh (×2); O to 2 Rh; Si to 4 Rh"}, "after": {"eV_against_the_top_on_the_structures_mesh": -0.02, "parting_O14–Si15_Å": 3.05, "bonded": "C to 1 Rh (×2); O to 2 Rh; Si to 4 Rh"}}, "at_the_top": {"bonds_to_the_slab_Å": {"C5–Rh(s)": [2.21], "O6–Rh(s)": [2.08, 2.12], "C7–Rh(s)": [2.17], "Si15–Rh(s)": [2.31, 2.32, 2.34, 2.36]}, "own_bonds_Å": {"C1–C5": 1.52, "C5–O6": 1.39, "C5–C7": 1.48, "C7–C9": 1.48, "C9–C10": 1.51, "C9–O14": 1.25}, "bader_charge_e": 0.25, "bader_charges_e": {"C1": 0.03, "C5": 0.44, "O6": -0.96, "C7": -0.14, "C9": 0.88, "C10": -0.01, "O14": -1.12, "Si15": 0.92}, "work_function_eV": {"clean": 5.37, "with_it": 4.85}, "d_band_centre_of_the_bonded_atoms_when_clean_eV": -1.69, "largest_move_of_a_slab_atom_Å": 0.25, "wavenumbers_cm-1": "33i 71 101 129 139 148 200 225 237 249 280 292 303 321 403 410 510 521 576 603 728 825 903 941 962 988 1000 1080 1132 1180 1293 1330 1339 1401 1418 1420 1423 1527 2896 2918 2932 2998 3000 3031 3064", "structure_Å": "C1 0.00 0.00 3.14; H2 0.34 -0.97 3.52; H3 0.87 0.59 2.81; H4 -0.51 0.55 3.95; C5 -1.00 -0.16 2.00; O6 -1.40 1.11 1.58; C7 -2.12 -1.11 2.10; H8 -3.07 -0.63 2.40; C9 -1.91 -2.41 2.77; C10 -3.13 -3.11 3.34; H11 -4.07 -2.74 2.89; H12 -3.16 -2.92 4.42; H13 -3.04 -4.19 3.19; O14 -0.79 -2.94 2.95; Si15 1.18 -2.65 1.31; Rh(s) -0.18 -1.14 0.20; Rh(s) -2.85 1.40 0.07; Rh(s) -0.05 1.48 0.03; Rh(s) -2.83 -1.34 0.06; Rh(s) -0.17 -4.02 0.03; Rh(s) 2.61 -4.03 0.07; Rh(s) 2.61 -1.25 0.08"}}, "run_times": ["a search for a fragment's poses with the learned potential PET-MAD (95 atoms): 620 s on 16 vCPUs (AMD EPYC).", "a search for a step's saddles with the learned potential PET-MAD (95 atoms): 1,385 s on 16 vCPUs (Intel Xeon).", "rev-vdW-DF2 search for a saddle and its ends in our DFT code, with the learned potential PET-MAD choosing the steps, 2 runs (95 atoms): 815 to 2,905 s each on 16 vCPUs (AMD EPYC, Intel Xeon).", "rev-vdW-DF2 relaxation of a slab in our DFT code (80 atoms): 67 s on 16 vCPUs (Intel Xeon).", "rev-vdW-DF2 single point on a slab in our DFT code, with a search for lower electronic states, 3 runs (80 to 95 atoms): 36 to 509 s each on 16 vCPUs (AMD EPYC).", "r²SCAN+rVV10 single point on a slab in our DFT code, with a search for lower electronic states, 2 runs (80 to 95 atoms): 157 to 258 s each on 16 vCPUs (AMD EPYC).", "optB88-vdW single point on a slab in our DFT code, with a search for lower electronic states, 2 runs (80 to 95 atoms): 77 to 129 s each on 16 vCPUs (AMD EPYC, Intel Xeon).", "RPBE single point on a slab in our DFT code, with a search for lower electronic states, 2 runs (80 to 95 atoms): 153 to 230 s each on 16 vCPUs (Intel Xeon).", "searches for saddles and their ends with a learned potential, and not DFT (95 atoms): 12 s on one shared H100.", "rev-vdW-DF2 force constants of an adsorbate by finite differences in our DFT code, 3 runs (95 atoms): 739 to 1,277 s each on 16 vCPUs (AMD EPYC, Intel Xeon)."]}